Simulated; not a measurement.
{"formula": "CuMnTeS", "space_group": "R3m", "property": "lattice thermal conductivity", "of": {"temperature_K": 600}, "method": {"name": "the phonons' Boltzmann equation with three-phonon, four-phonon and isotope scattering but none by electrons or spins, and wave-like tunnelling between branches, on forces from r²SCAN", "program": "The DFT code, phono3py 4.13 and FourPhonon 1.3, with our own scripts for the force constants", "known_error": "In our tests near 300 K, some in PBEsol, crystals that were too anharmonic for this method or had imaginary modes came out at 0.3 to 4 times the measured value."}, "notes": ["Te and S are ordered here on sites with like surroundings, over which a real sample may mix them at random. The conductivity is the ordered model's. Scattering by disorder is left out, so the disordered alloy's may be several times lower, above all where it mixes unlike masses.", "The supercells' electrons are smeared by 0.2 eV, which weakens any anomaly that comes from the Fermi surface.", "Wavevectors q are in the reciprocal axes of the conventional cell.", "The values leave out spin–orbit coupling.", "The remaining notes are on the crystal's structure and ground state.", "A non-collinear magnetic order, of which none was calculated, may be lower.", "Without a U, r²SCAN can turn an insulating sulfide or selenide with moments into a metal, as r²SCAN did GaV₄S₈ in our tests, though most such metals had no gap in HSE06 either.", "r²SCAN can give a metal moments that are too large, or that the real one lacks, and can choose the wrong order."], "caution": "Some of these results are doubtful; see the notes after them.", "structure": {"cell": {"a": 3.969, "c": 20.346}, "sites": [["Cu", "3a", 0, 0, 0], ["Mn", "3a", 0, 0, 0.4779], ["Te", "3a", 0, 0, 0.6132], ["S", "3a", 0, 0, 0.1112]], "relaxed_in": "r²SCAN", "starting_structure": "a calculated one from the Alexandria database"}, "values": {"conductivity_W_per_m_K": null}, "ground_state": {"method": "r²SCAN", "program": "dft", "energy_above_hull_meV_per_atom": 77, "magnetic_order": "antiferromagnetic"}, "notes_on_the_results": {"notes": ["The conductivity isn't settled, since in displacements as large as thermal motion's at 600 K the cubic forces are 37.6% of the harmonic ones, and we trust force constants of the lattice at rest only up to 30%. Its phonons' widths are on average 6.1% of their frequencies. The fitted force constants give no imaginary phonon.", "The solution itself came to 2.34 W/(m K), as a mean over directions. That and the figures below may be far off, and count as no values. In our tests, crystals that were too anharmonic mostly came out at 0.4 to 0.9 times their measured conductivities, but CuI at 4 times. The force constants were fitted to the forces in 108 randomly displaced supercells, without the long-range forces of Born charges, which need a gap.", "By direction, the solution came to 2.42 W/(m K) in the plane of a and b, and 2.18 along c.", "The forces are those of the antiferromagnetic state that was calculated, at 0 K. Its spins then have less symmetry than the crystal, so the fit averages the force constants over their domains, and misses the harmonic forces by 2.8%. Heat that the spins carry is left out, and so is their scattering of phonons. That scattering would lower the lattice's part, above all where the spins are disordered. In r²SCAN the crystal has no gap, or one of under 0.1 eV. Heat that electrons carry, which is most of a good metal's, is left out, and so is their scattering of phonons. In our test, InAs, InSb and black phosphorus, whose calculated gaps are under 0.1 eV, came within 13% of their measured conductivities. Cu, TiC and θ-TaN came within 15% of the lattice's part in published calculations that have that scattering, but W was 4 times as high. Al was about 2 to 3.5 times as high as published even without it. TiN, HfN, TaC and NbC, which were checked for their high values, were 4 to 9 times as high as published lattice parts.", "The heat capacity is 1.76 MJ/(m³ K). In displacements as large as classical thermal motion's, the cubic forces are 38% of the harmonic ones. The strongest bonds set that figure, which says little of a loosely held atom. Over all the modes, most of which carry little heat, the phonons' widths are on average 6.1% of their frequencies, and would be 1.9% without four-phonon scattering. Four-phonon collisions make 37% of the scattering of those that carry the heat.", "Half of the heat is carried by phonons below 31 cm⁻¹, and nine tenths below 84, in a spectrum that reaches 316 and whose widest gap runs from 202 to 279. Half is carried by free paths of over 26 nm, in modes that hold 1.1% of the heat capacity. Half is carried by phonons that are faster than 1.7 km/s, and half by those that live longer than 14 ps. These medians follow whichever modes still carry the heat, so more scattering can raise them.", "By frequency, in steps of 20 cm⁻¹ from zero, the shares of the heat are 30, 33, 16, 9, 5 and 3%, with 4% above 120. By branch, counted from the lowest at each wavevector, the first 6 carry 27, 30, 24, 6, 11 and 2%, and the other 6 together 1%.", "These are the 8 modes with the largest shares of the heat on this mesh of 3,969 wavevectors, each with its number of equivalent wavevectors, its frequency, speed and lifetime, and their joint share: branch 3 at q = (1/21, 0, 0), ×6, 18 cm⁻¹, 3.8 km/s, 71 ps, 5.0%; branch 2 at q = (1/21, 0, 0), ×6, 7 cm⁻¹, 1.7 km/s, 250 ps, 3.7%; branch 1 at q = (1/21, 0, 0), ×6, 7 cm⁻¹, 1.8 km/s, 210 ps, 3.1%; branch 3 at q = (0, 1/21, 1/3), ×6, 28 cm⁻¹, 3.7 km/s, 30 ps, 2.1%; branch 2 at q = (1/21, 0, 1/3), ×6, 14 cm⁻¹, 1.9 km/s, 110 ps, 2.0%; branch 3 at q = (1/21, 0, 1/3), ×6, 27 cm⁻¹, 3.6 km/s, 29 ps, 1.9%; branch 3 at q = (1/21, 1/21, 1/3), ×12, 36 cm⁻¹, 3.2 km/s, 20 ps, 1.7%; branch 1 at q = (1/21, 1/21, 1/3), ×12, 14 cm⁻¹, 2.0 km/s, 50 ps, 1.6%. The modes nearest Γ also stand for the longer waves that the mesh misses, so their shares, and those of the lowest frequencies, depend on the mesh. The four-phonon rates are sampled at random, so the lifetime and share of a mode that is scattered mostly that way can be far off.", "It would be 76% higher without four-phonon scattering, the same with one isotope of each element, and 2% lower by relaxation times, which treat every collision as resisting the flow. The rise without four-phonon scattering is more than those collisions' share suggests, partly since it rests on modes with little other scattering, which are sampled coarsely. Tunnelling between modes gives 5% of it, or 0.11 W/(m K), which is left out of the shares of the heat above. Our own correction for the longest sound waves, which phono3py's mesh samples poorly, gives 10% of the conductivity. In grains of 100 nm, whose walls scatter every phonon, it is 1.61 W/(m K), or 69% as much. That includes 0.10 W/(m K) of tunnelling, which was calculated again with the walls' scattering added to the modes' widths. Of the heat in those grains, tunnelling aside, half is carried below 41 cm⁻¹ and nine tenths below 96, and the lowest three branches carry 73%. With tunnelling, the conductivity within such a grain is 1.70 W/(m K) along a, 1.70 along b and 1.42 along c. Tunnelling isn't calculated again for the mean values without four-phonon scattering and with one isotope of each element, but is held at 0.11 W/(m K).", "By the fitted force constants, the lowest optical mode at Γ is 53 cm⁻¹, moving the atoms mostly perpendicular to c, with 46% of its kinetic energy on Mn, 23% on S, 19% on Te and 12% on Cu; and the lowest mode of the waves that double the cell, at q = (0, 0, 3/2), is 29 cm⁻¹, moving the atoms mostly perpendicular to c, with 64% of its kinetic energy on Te and 34% on Cu. Under 40 cm⁻¹ the fit can be off by tens of cm⁻¹, and can hide a weak instability. A mode can be low because its atoms are heavy, so these shares needn't show which atom is held most loosely.", "At 600 K its phonons are strongly damped. Heat then also shifts their frequencies, which is left out, and can change the value by a third or more.", "A separate calculation of its harmonic spectrum, by frozen waves, found no imaginary mode at its own wavevectors.", "The remaining notes are on the crystal's structure and ground state.", "In its magnetic order, a distortion strains the crystal by up to 1.5% and shifts atoms by up to 0.01 Å, which is averaged out in the structure that is given."]}, "run_times": {"this_property": ["Drawing of randomly displaced supercells: 1 s on 4 vCPUs (Intel Xeon).", "r²SCAN single point, 112 runs (spin-polarised): from 22 s (24 atoms, 36 k-points) to 5.3 min (40 atoms, 4×4×4 k-mesh) on 16 vCPUs, summing to 2.4 h.", "phono3py and FourPhonon, phonon Boltzmann transport with three-phonon scattering and randomly sampled four-phonon processes, after a fit of force constants to given forces (4 atoms, 3,969 three-phonon q-points): 3.0 min on 16 vCPUs (AMD EPYC).", "Together these used 39 vCPU-hours."]}}